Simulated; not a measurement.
{"material": "Co(0001) on Bi₂O₃(−101) (bismite structure)", "family": "metal films on ceramics with which they would react", "design": {"metal": "Co(0001)", "substrate": "Bi2O3(-101)"}, "interface": "Co(0001) on Bi₂O₃(−101) (bismite structure)", "metal_structure": "hcp", "model": "A clean film on a clean face, at 0 K. It is strained to a common cell with at least six of its atoms to a layer, and never to a smaller one or a multiple of that, even where the two lattices match, so it usually meets the face at many different sites. The work of adhesion is the work to part them, or twice the metal's surface energy if that is less. The contact angle follows from it by the Young–Dupré equation.", "method": "r²SCAN+rVV10 with PAW at 450 eV, in the DFT code. The learned potential PET-MAD searched for the face's reconstruction and the film's placing, and DFT relaxed the lowest that it found, with the ceramic's lower half held and the film's outer layers rigid. There is no dipole correction. Each material's crystal and surface energy, and an insulator's band edges, were calculated once beforehand, and aren't among this design's timed runs.", "check_against_measurements": {"summary": "This method failed its check. On 45 pairs that would react, changes in the work of adhesion were 1.3 J/m² from those of liquid drops, mostly read at second hand, where 0.45 was allowed and predicting none gives 0.94. Under half of the large changes had the right sign. The drops' works were divided by 0.78, for temperature. A real drop lies on the products of its reaction, while this film lies on the unreacted crystal. The angle was not scored, and the height and any barrier are unchecked.", "properties": {}}, "warnings": ["The pair was screened for reactions by a potential with no spin, which can miss this metal's.", "There is no spin–orbit coupling, which weakens the bonds of metallic bismuth, and lowers the conduction edge of a compound of lead or bismuth."], "work_of_adhesion_J_per_m2": 1.1, "work_to_part_J_per_m2": 1.1, "work_to_part_before_sides_relax_J_per_m2": 2.06, "work_to_part_by_PET_MAD_J_per_m2": 1.1, "given_back_as_sides_relax_J_per_m2": {"film": 0.28, "ceramic": 0.68}, "contact_angle_degrees": 125, "metal_surface_energy_J_per_m2": 2.55, "ceramic_surface_energy_mean_of_both_faces_J_per_m2": 0.58, "first_layer_above_highest_ceramic_atom_angstrom": 2.15, "first_layer_to_nearest_ceramic_atom": {"Co–O": {"least_angstrom": 1.84, "mean_angstrom": 2.97, "film_atoms": 12, "film_atoms_near_the_least": 3, "near_means_within_angstrom": 0.35}, "Co–Bi": {"least_angstrom": 2.61, "mean_angstrom": 3.21, "film_atoms": 12, "film_atoms_near_the_least": 3, "near_means_within_angstrom": 0.35}}, "in_the_top_angstrom_of_a_cell_of_the_bare_face": "4 Bi and 5 O", "area_angstrom2": 60.5, "film_principal_strains": [0.0132, -0.0538], "angle_as_laid_between_film_shortest_in_plane_bond_and_face_shortest_repeat_degrees": 0.0, "k_mesh": [4, 3, 1], "electron_barrier_with_HSE06_edges_eV": 1.28, "ceramic_HSE06_gap_on_its_mesh_eV": 3.32, "barrier_range_over_the_middle_atoms_eV": 0.7, "barrier_definition": "The bulk's HSE06 conduction edge, lined up on the electrostatic potential at the slab's middle atoms, less the slab's r²SCAN+rVV10 Fermi level. The range is the span of those atoms' line-ups. That span is between single sites of a thin, relaxed slab, and isn't the mean's error. In 173 test designs the innermost atoms alone moved the mean by at most about 0.25 eV.", "bulk_HSE06_and_r2SCAN_edges_seconds_on_16_CPUs": 382, "crystals": ["Bi₂O₃ is indexed in P21/c, with a = 5.855 Å, b = 8.078 Å, c = 7.450 Å, β = 112.7°, as DFT relaxed it. It started from the Crystallography Open Database's entry 1526458, which PET-MAD relaxed first."], "structure_relaxed_by_PET_MAD": {"cell_angstrom": [[7.492, 0.0, 0.0], [0.0, 8.078, 0.0], [0.0, 0.0, 28.226]], "elements": ["O", "O", "Bi", "Bi", "O", "O", "Bi", "Bi", "O", "O", "O", "O", "Bi", "Bi", "O", "O", "Bi", "Bi", "O", "O", "O", "O", "Bi", "Bi", "O", "O", "Bi", "Bi", "O", "O", "O", "O", "Bi", "Bi", "O", "O", "Bi", "Bi", "O", "O", "Co", "Co", "Co", "Co", "Co", "Co", "Co", "Co", "Co", "Co", "Co", "Co", "Co", "Co", "Co", "Co", "Co", "Co", "Co", "Co", "Co", "Co", "Co", "Co", "Co", "Co", "Co", "Co", "Co", "Co", "Co", "Co", "Co", "Co", "Co", "Co", "Co", "Co", "Co", "Co", "Co", "Co", "Co", "Co", "Co", "Co", "Co", "Co"], "positions_angstrom": [[3.703, 2.321, 5.659], [6.666, 3.661, 6.012], [1.277, 2.805, 5.5], [4.377, 0.269, 5.749], [2.112, 4.674, 5.866], [6.638, 0.761, 6.08], [4.543, 4.333, 5.652], [0.209, 6.964, 5.895], [2.162, 7.916, 6.366], [5.519, 6.319, 6.51], [1.11, 2.402, 7.571], [4.345, 0.461, 7.842], [6.369, 2.328, 7.797], [1.833, 4.733, 8.411], [0.348, 6.73, 7.961], [4.498, 4.21, 7.813], [2.276, 0.233, 8.463], [5.592, 5.94, 8.602], [7.208, 4.432, 9.211], [2.94, 6.463, 9.43], [6.112, 2.015, 10.68], [2.081, 4.085, 10.604], [3.916, 2.419, 11.118], [7.073, 8.171, 11.532], [4.723, 4.383, 11.313], [1.179, 1.778, 11.853], [7.459, 3.707, 11.329], [3.174, 5.88, 11.656], [5.005, 7.533, 12.178], [0.664, 6.222, 12.331], [3.943, 2.109, 13.223], [7.003, 0.708, 13.604], [1.437, 1.827, 14.115], [4.892, 4.132, 14.368], [2.336, 7.926, 14.68], [7.463, 3.863, 14.697], [4.934, 8.241, 14.217], [0.978, 5.898, 14.388], [2.83, 4.914, 13.725], [5.848, 6.194, 14.81], [8.539, 10.041, 16.902], [9.777, 12.072, 16.866], [8.494, 6.029, 16.914], [9.758, 8.025, 16.56], [10.998, 10.06, 16.874], [12.187, 12.058, 16.891], [10.993, 6.023, 16.885], [12.266, 8.068, 16.912], [13.486, 10.075, 16.87], [7.33, 12.0, 16.56], [13.448, 6.034, 16.658], [7.249, 8.068, 16.866], [8.521, 8.63, 18.744], [9.761, 10.682, 18.788], [8.478, 12.68, 18.741], [9.756, 6.637, 18.767], [10.962, 8.641, 18.746], [12.253, 10.66, 18.787], [10.982, 12.703, 18.789], [12.268, 6.616, 18.751], [13.514, 8.667, 18.78], [7.249, 10.68, 18.757], [13.539, 12.695, 18.696], [7.215, 6.634, 18.751], [8.502, 10.035, 20.722], [9.751, 12.055, 20.722], [8.502, 5.996, 20.722], [9.751, 8.016, 20.722], [11.0, 10.035, 20.722], [12.248, 12.055, 20.722], [11.0, 5.996, 20.722], [12.248, 8.016, 20.722], [13.497, 10.035, 20.722], [7.254, 12.055, 20.722], [13.497, 5.996, 20.722], [7.254, 8.016, 20.722], [8.502, 8.689, 22.726], [9.751, 10.708, 22.726], [8.502, 12.728, 22.726], [9.751, 6.669, 22.726], [11.0, 8.689, 22.726], [12.248, 10.708, 22.726], [11.0, 12.728, 22.726], [12.248, 6.669, 22.726], [13.497, 8.689, 22.726], [7.254, 10.708, 22.726], [13.497, 12.728, 22.726], [7.254, 6.669, 22.726]]}, "structure_relaxed_by_DFT": {"cell_angstrom": [[7.492, 0.0, 0.0], [0.0, 8.078, 0.0], [0.0, 0.0, 28.226]], "elements": ["O", "O", "Bi", "Bi", "O", "O", "Bi", "Bi", "O", "O", "O", "O", "Bi", "Bi", "O", "O", "Bi", "Bi", "O", "O", "O", "O", "Bi", "Bi", "O", "O", "Bi", "Bi", "O", "O", "O", "O", "Bi", "Bi", "O", "O", "Bi", "Bi", "O", "O", "Co", "Co", "Co", "Co", "Co", "Co", "Co", "Co", "Co", "Co", "Co", "Co", "Co", "Co", "Co", "Co", "Co", "Co", "Co", "Co", "Co", "Co", "Co", "Co", "Co", "Co", "Co", "Co", "Co", "Co", "Co", "Co", "Co", "Co", "Co", "Co", "Co", "Co", "Co", "Co", "Co", "Co", "Co", "Co", "Co", "Co", "Co", "Co"], "positions_angstrom": [[3.703, 2.321, 5.659], [6.666, 3.661, 6.012], [1.277, 2.805, 5.5], [4.377, 0.269, 5.749], [2.112, 4.674, 5.866], [6.638, 0.761, 6.08], [4.543, 4.333, 5.652], [0.209, 6.964, 5.895], [2.162, 7.916, 6.366], [5.519, 6.319, 6.51], [1.11, 2.402, 7.571], [4.345, 0.461, 7.842], [6.369, 2.328, 7.797], [1.833, 4.733, 8.411], [0.348, 6.73, 7.961], [4.498, 4.21, 7.813], [2.276, 0.233, 8.463], [5.592, 5.94, 8.602], [7.208, 4.432, 9.211], [2.94, 6.463, 9.43], [6.148, 2.034, 10.564], [2.114, 4.068, 10.563], [3.94, 2.44, 10.977], [7.11, 8.141, 11.347], [4.748, 4.398, 11.215], [1.238, 1.716, 11.687], [7.466, 3.706, 11.298], [3.167, 5.883, 11.609], [5.028, 7.616, 11.973], [0.688, 6.171, 12.065], [3.919, 2.121, 13.073], [7.093, 0.587, 13.445], [1.501, 1.761, 13.894], [4.805, 4.116, 14.233], [2.434, 7.877, 14.381], [7.448, 3.843, 14.424], [4.958, 8.212, 14.032], [0.91, 5.927, 14.198], [2.753, 4.822, 13.627], [5.748, 6.178, 14.599], [8.573, 9.999, 16.874], [9.774, 12.048, 16.85], [8.446, 5.965, 16.901], [9.781, 7.976, 16.331], [11.001, 10.009, 16.874], [12.248, 12.02, 16.841], [10.981, 5.995, 16.883], [12.276, 8.038, 16.894], [13.535, 10.046, 16.889], [7.315, 11.94, 16.261], [13.45, 5.995, 16.517], [7.273, 8.02, 16.863], [8.542, 8.531, 18.753], [9.78, 10.571, 18.841], [8.489, 12.57, 18.755], [9.751, 6.533, 18.799], [10.976, 8.524, 18.754], [12.258, 10.568, 18.836], [11.018, 12.592, 18.829], [12.301, 6.513, 18.762], [13.516, 8.556, 18.847], [7.286, 10.578, 18.801], [13.557, 12.584, 18.693], [7.219, 6.53, 18.795], [8.517, 10.035, 20.859], [9.765, 12.055, 20.859], [8.517, 5.996, 20.859], [9.765, 8.015, 20.859], [11.014, 10.035, 20.859], [12.262, 12.055, 20.859], [11.014, 5.996, 20.859], [12.262, 8.015, 20.859], [13.511, 10.035, 20.859], [7.268, 12.055, 20.859], [13.511, 5.996, 20.859], [7.268, 8.015, 20.859], [8.517, 8.689, 22.863], [9.765, 10.708, 22.863], [8.517, 12.728, 22.863], [9.765, 6.669, 22.863], [11.014, 8.689, 22.863], [12.262, 10.708, 22.863], [11.014, 12.728, 22.863], [12.262, 6.669, 22.863], [13.511, 8.689, 22.863], [7.268, 10.708, 22.863], [13.511, 12.728, 22.863], [7.268, 6.669, 22.863]]}, "notes_on_the_results": {"warnings": ["The ceramic's top, from which the height is taken, is at its highest O, and 0.52 Å above the bare face's. Of the atoms in its outer 1 Å, 3 of 6 O have risen by 0.54 to 0.76 Å and 3 of 4 Bi have risen by 0.12 to 0.24 Å. The rest have kept their heights within 0.1 Å.", "By PET-MAD's energies of known phases, these two would react, by 0.07 eV an atom. This is their contact before any new phase has grown."]}, "run_times": ["search of a film's placings with PET-MAD (88 atoms): 102 s on 16 vCPUs (AMD EPYC).", "r²SCAN+rVV10 relaxation of a slab, 5 runs (40 to 88 atoms): 102 to 4,469 s each on 16 vCPUs (AMD EPYC, Intel Xeon).", "r²SCAN+rVV10 levels of a slab (88 atoms): 329 s on 16 vCPUs (Intel Xeon)."]}